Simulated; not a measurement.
{"formula": "TlCdCl3", "space_group": "Pnma", "property": "lattice thermal conductivity", "of": {"temperature_K": 600}, "method": {"name": "the phonons' Boltzmann equation with three-phonon, four-phonon and isotope scattering, and wave-like tunnelling between branches, on forces from r²SCAN+rVV10", "program": "The DFT code, phono3py 4.13 and FourPhonon 1.3, with our own scripts for the force constants", "known_error": "In our tests near 300 K, some in PBEsol, crystals that were too anharmonic for this method or had imaginary modes came out at 0.3 to 4 times the measured value."}, "notes": ["Wavevectors q are in the reciprocal axes of the conventional cell.", "The vibrations are calculated without spin–orbit coupling, which can shift them with such heavy atoms.", "The remaining notes are on the crystal's structure and ground state.", "Without spin–orbit coupling, the gap in r²SCAN+rVV10 of a halide of Tl or Pb is typically about 10% too narrow.", "With spin–orbit coupling a gap in r²SCAN+rVV10 is usually too narrow, so it needn't be nearer the real one than the gap without."], "caution": "Some of these results are doubtful; see the notes after them.", "values": {"conductivity_W_per_m_K": null}, "structure": {"cell": {"a": 8.857, "b": 3.942, "c": 14.735}, "sites": [["Tl", "4c", 0.0702, 0.25, 0.176], ["Cd", "4c", 0.3323, 0.25, 0.9431], ["Cl", "4c", 0.2096, 0.25, 0.7876], ["Cl", "4c", 0.3341, 0.25, 0.5048], ["Cl", "4c", 0.4751, 0.25, 0.103]], "relaxed_in": "r²SCAN+rVV10", "starting_structure": "a calculated one from the Materials Project"}, "ground_state": {"method": "r²SCAN+rVV10", "program": "dft", "energy_above_hull_meV_per_atom": 0, "magnetic_order": "none"}, "notes_on_the_results": {"notes": ["The conductivity isn't settled, since in displacements as large as thermal motion's at 600 K the cubic forces are 35.9% of the harmonic ones, and we trust force constants of the lattice at rest only up to 30%. The fitted force constants give no imaginary phonon.", "Its phonons' widths are on average 19.1% of their frequencies, counting none as over 100%, where we trust this perturbation theory only up to 8%. The solution itself came to 0.38 W/(m K), as a mean over directions. That and the figures below may be far off, and count as no values. In our tests, crystals that were too anharmonic mostly came out at 0.4 to 0.9 times their measured conductivities, but CuI at 4 times. The force constants were fitted to the forces in 70 randomly displaced supercells, with Born charges found by perturbation theory with r²SCAN.", "By direction, the solution came to 0.34 W/(m K) along a, 0.48 along b and 0.33 along c.", "The heat capacity is 1.60 MJ/(m³ K). In displacements as large as classical thermal motion's, the cubic forces are 36% of the harmonic ones. The strongest bonds set that figure, which says little of a loosely held atom. Over all the modes, most of which carry little heat, the phonons' widths are on average 19.1% of their frequencies. Four-phonon collisions make 26% of the scattering of those that carry the heat.", "Half of the heat is carried by phonons below 22 cm⁻¹, and nine tenths below 98, in a spectrum that reaches 245. Half is carried by free paths of over 6.8 nm, in modes that hold 0.50% of the heat capacity. Half is carried by phonons that are faster than 1.3 km/s, and half by those that live longer than 4.3 ps. These medians follow whichever modes still carry the heat, so more scattering can raise them.", "By frequency, in steps of 20 cm⁻¹ from zero, the shares of the heat are 45, 27, 10, 4, 4, 2, 1, 2 and 2%, with 3% above 180. By branch, counted from the lowest at each wavevector, the first 6 carry 25, 17, 13, 3, 11 and 1%, and the other 54 together 31%.", "These are the 8 modes with the largest shares of the heat on this mesh of 315 wavevectors, each with its number of equivalent wavevectors, its frequency, speed and lifetime, and their joint share: branch 3 at q = (0, 1/15, 0), ×2, 17 cm⁻¹, 2.7 km/s, 16 ps, 5.2%; branch 3 at q = (1/7, 0, 0), ×2, 13 cm⁻¹, 2.4 km/s, 16 ps, 3.6%; branch 1 at q = (0, 1/15, 0), ×2, 9 cm⁻¹, 1.6 km/s, 34 ps, 3.6%; branch 5 at q = (0, 1/15, 1/3), ×4, 27 cm⁻¹, 2.4 km/s, 5.2 ps, 3.0%; branch 1 at q = (1/7, 1/15, 1/3), ×8, 14 cm⁻¹, 1.3 km/s, 10 ps, 2.9%; branch 2 at q = (0, 0, 1/3), ×2, 11 cm⁻¹, 1.4 km/s, 20 ps, 2.8%; branch 1 at q = (1/7, 1/15, 0), ×4, 10 cm⁻¹, 1.2 km/s, 23 ps, 2.7%; branch 1 at q = (0, 1/15, 1/3), ×4, 14 cm⁻¹, 1.4 km/s, 13 ps, 2.4%. The modes nearest Γ also stand for the longer waves that the mesh misses, so their shares, and those of the lowest frequencies, depend on the mesh. The four-phonon rates are sampled at random, so the lifetime and share of a mode that is scattered mostly that way can be far off.", "It would be 19% higher without four-phonon scattering, the same with one isotope of each element, and the same by relaxation times, which treat every collision as resisting the flow. Tunnelling between modes gives 52% of it, or 0.20 W/(m K), which is left out of the shares of the heat above. Our own correction for the longest sound waves, which phono3py's mesh samples poorly, gives 8% of the conductivity. In grains of 100 nm, whose walls scatter every phonon, it is 0.36 W/(m K), or 95% as much. That includes 0.20 W/(m K) of tunnelling, which was calculated again with the walls' scattering added to the modes' widths. Of the heat in those grains, tunnelling aside, half is carried below 25 cm⁻¹ and nine tenths below 109, and the lowest three branches carry 50%. With tunnelling, the conductivity within such a grain is 0.32 W/(m K) along a, 0.45 along b and 0.32 along c. Tunnelling isn't calculated again for the mean values without four-phonon scattering and with one isotope of each element, but is held at 0.20 W/(m K).", "By the fitted force constants, the lowest optical mode at Γ is 26 cm⁻¹, moving the atoms mostly along a, with 92% of its kinetic energy on Tl; and the lowest mode of the waves that double the cell, at q = (0, 0, 1/2), is 16 cm⁻¹, moving the atoms mostly along a, with 57% of its kinetic energy on Tl, 23% on Cd and 21% on Cl. Under 40 cm⁻¹ the fit can be off by tens of cm⁻¹, and can hide a weak instability. A mode can be low because its atoms are heavy, so these shares needn't show which atom is held most loosely.", "At 600 K its phonons are strongly damped. Heat then also shifts their frequencies, which is left out, and can change the value by a third or more.", "A separate calculation of its harmonic spectrum, by frozen waves, found no imaginary mode at its own wavevectors."]}, "run_times": {"this_property": ["Drawing of randomly displaced supercells: 2 s on 4 vCPUs (AMD EPYC).", "r²SCAN+rVV10 single point, 74 runs: from 7 s (60 atoms, 2 k-points) to 30 s (60 atoms, 4 k-points) on 16 vCPUs, summing to 17 min.", "r²SCAN DFPT permittivity and Born charges with their ground state (20 atoms, 20 k-points, further k-points of its own for the field's response): 27 s on 16 vCPUs (Intel Xeon).", "phono3py and FourPhonon, phonon Boltzmann transport with three-phonon scattering and randomly sampled four-phonon processes, after a fit of force constants to given forces (20 atoms, 315 three-phonon q-points): 3.0 min on 16 vCPUs (Intel Xeon).", "Together these used 5.5 vCPU-hours."]}}